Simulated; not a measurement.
{"formula": "CsPbBr3", "space_group": "Pnma", "property": "band gap", "method": {"name": "HSE06, without phonons or spin–orbit coupling, but for the values that name the coupling", "program": "dft", "known_error": "In our tests on 56 compounds of Tl, Pb or Bi, HSE06 without spin–orbit coupling missed the measured gap by 0.5 eV on average, and was usually too wide."}, "notes": ["The change that spin–orbit coupling makes to the gap is from HSE06 made self-consistent with it.", "If this is a halide perovskite, its gap with the coupling is far too narrow: in our tests by 0.5 eV with germanium, and in static cubic cells by 1.1 to 2.1 with tin and 1.5 with lead.", "The remaining notes are on the crystal's structure and ground state.", "A real form can lie above another if it is made at high pressure or temperature. DFT can also misrank two forms, as r²SCAN puts rutile above anatase, and hcp Co above bcc."], "caution": "The crystal's structure or ground state is in some doubt; see the notes after the results.", "structure": {"cell": {"a": 8.435, "b": 11.732, "c": 7.909}, "sites": [["Cs", "4c", 0.0725, 0.25, 0.4746], ["Pb", "4a", 0, 0, 0], ["Br", "4c", 0.4957, 0.25, 0.5696], ["Br", "8d", 0.196, 0.5361, 0.6892]], "relaxed_in": "r²SCAN+rVV10", "starting_structure": "a measured one from the Crystallography Open Database"}, "values": {"band_gap_eV": 2.64, "gap_type": "direct", "valence_top_at": "Γ", "conduction_bottom_at": "Γ", "least_direct_gap_eV": 2.64, "band_gap_with_spin_orbit_eV": 1.5, "least_direct_gap_with_spin_orbit_eV": 1.5}, "ground_state": {"method": "r²SCAN+rVV10", "program": "dft", "energy_above_hull_meV_per_atom": 14, "band_gap_eV": 2.33, "band_gap_with_spin_orbit_eV": 1.24, "magnetic_order": "none"}, "notes_on_the_results": {"notes": ["The remaining notes are on the crystal's structure and ground state.", "The crystal lies 14 meV per atom above another structure of this formula, one from the Materials Project in space group Pnma too but with its atoms arranged differently."]}, "run_times": {"this_property": ["HSE06 single point with band energies (20 atoms, 18 k-points, bands at 3 k-points): 26 s on 32 vCPUs (Intel Xeon).", "HSE06 single point (20 atoms, 8 k-points): 14 s on 32 vCPUs (AMD EPYC).", "HSE06+SOC single point (20 atoms, 8 k-points): 45 s on 32 vCPUs (AMD EPYC).", "Together these used 45 vCPU-minutes."]}}